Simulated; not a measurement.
{"formula": "Rb5NbS4Cl2", "space_group": "Amm2", "property": "effective masses", "method": {"name": "r²SCAN+rVV10 without spin–orbit coupling or phonons, as the bare bands' conductivity masses, averaged over each edge's carriers at 300 K", "program": "The DFT code and BoltzTraP2 26.3.1", "known_error": "In our tests against HSE06 with spin–orbit coupling, r²SCAN's mean masses were 8% off for the electrons of 12 semiconductors and 13% off for the holes of nine, which were mostly too light."}, "notes": ["A carrier's mass is the harmonic mean over directions.", "The distance to the next band is the least at one k-point, among the states within 0.1 eV of the edge.", "Values are capped at 50 mₑ. A heavier mass is only rough, and the interpolation's noise can make it far too light.", "Coordinates of k are in the reciprocal axes of the conventional cell.", "The remaining notes are on the crystal's structure and ground state.", "The gap in r²SCAN+rVV10 is typically 20 to 30% too narrow, by our tests."], "structure": {"cell": {"a": 9.87, "b": 10.962, "c": 7.719}, "sites": [["Rb", "2a", 0, 0, 0], ["Rb", "8f", 0.2581, 0.1918, 0.4778], ["Nb", "2b", 0.5, 0, 0.9585], ["S", "4c", 0.3097, 0, 0.1283], ["S", "4e", 0.5, 0.1652, 0.7802], ["Cl", "4d", 0, 0.2291, 0.7318]], "relaxed_in": "r²SCAN+rVV10", "starting_structure": "a calculated one from the Alexandria database"}, "values": {"electron_mass_mₑ": 2.2, "electron_masses_by_direction_mₑ": {"along c": 1.3, "along b": 2.1, "along a": 5.8}, "electron_density_of_states_mass_mₑ": 2.1, "effective_density_of_conduction_states_at_300_K_per_cm3": 7.8e+19, "conduction_bottom_at": "zone-boundary point k = (0.5, 1, 0)", "distance_to_the_next_conduction_band_eV": 0.01, "hole_mass_mₑ": 3.0, "hole_masses_by_direction_mₑ": {"along b": 1.4, "along c": 3.3, "along a": "over 50"}, "hole_density_of_states_mass_mₑ": 4.1, "effective_density_of_valence_states_at_300_K_per_cm3": 2.1e+20, "valence_top_at": "zone-boundary point k = (0, 1, 0)", "distance_to_the_next_valence_band_eV": 0.07}, "ground_state": {"method": "r²SCAN+rVV10", "program": "dft", "energy_above_hull_meV_per_atom": 61, "magnetic_order": "none"}, "notes_on_the_results": {"notes": ["The valence band comes within 0.02 eV of its top at the zone-boundary point k = (0.5, 1, 0) too.", "Holes, whose edge lies at the zone-boundary point k = (0, 1, 0): 1.42 mₑ along b, 3.32 along c and over 190 along a, with a harmonic mean of 2.97. Their band comes within 0.02 eV of that edge at the zone-boundary point k = (0.5, 1, 0), where the gap counts as direct. Their density-of-states mass, with all bands and valleys, is 4.10 mₑ. At the edge's own wavevector, the next band lies 0.18 eV lower. Among the states within 0.1 eV of the edge, that vertical distance falls to about 0.07 eV."]}, "run_times": {"this_property": ["r²SCAN+rVV10 single point with band energies, 5 runs (12 atoms, 32 k-points): from 7 s (bands at 32 k-points) to 28 s (bands at 320 k-points) on 16 vCPUs, summing to 67 s.", "BoltzTraP2, band interpolation and Boltzmann transport (12 atoms, 5 bands, 286 irreducible k-points): 4 s on 4 vCPUs (AMD EPYC).", "Together these used 18 vCPU-minutes."]}}